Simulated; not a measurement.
{"material": "amorphous SiO₂/largely crystalline HfO₂ with an oxide layer of 50% Pm and 50% Sm, at 10.9×10¹⁴ cations/cm²", "family": "thinner and thicker dipole layers between amorphous silica and largely crystalline hafnia", "design": {"dopant": "Pm", "codopant": "Sm", "share": 50, "cations": 12}, "added_cations_1e14_per_cm2": {"Pm": 5.44, "Sm": 5.44}, "method": "Learned potentials made this structure. NEP89 quenched the two films, and PET-MAD relaxed them, and then, with every mass set to 25 u, melted the middle of the stack at 5000 K, held it at 3200 K for 4.5 ps, cooled it to 1400 K in 9 ps and then to 100 K, and relaxed it. r²SCAN in our DFT code at 500 eV (PAW, Γ point, dipole correction) then relaxed it for up to 12 steps, towards 0.12 eV/Å. Atoms tagged 0 stayed where the potentials put them, and those tagged 2 moved as one body. The undoped stacks' and crystalline oxides' values were calculated beforehand in our DFT code, with the same PAW files. A threshold shift is the vacuum step of a blank, which is the same stack with a layer of HfO₂, less this stack's. The learned potential is poor for open 4f shells, so it melted La in place of Pm, and only the DFT relaxation tells the two apart. There Pm is trivalent, with its 4f electrons held in the core, so their levels are left out of the gap. The learned potential is poor for open 4f shells, so it melted Y in place of Sm, and only the DFT relaxation tells the two apart. There Sm is trivalent, with its 4f electrons held in the core, so their levels are left out of the gap. The blank's layer has as many cations as this one. What HSE06 adds to the blank is taken from a blank with eight. No cell was tested for whether bonds still join the silica to the hafnia.", "check_against_measurements": "At this dose the method failed its check. With La, Al and Y, mean shifts from the blank were 0.37 V off, where predicting no shift gives 0.29, though the three came out in the measured order. From the stack with no layer, which wasn't the check's zero, they were 0.20 V off. The measured values were interpolated or scaled from other doses, and the other elements and quantities are unchecked at this one. No measured shift was compared for Pm. No measured shift was compared for Sm.", "limits": "There is no silicon channel, gate metal or fixed charge, and the layer was put at the interface by hand. The potentials have no explicit long-range electrostatics. PET-MAD's energies favour large dipoles more than r²SCAN's do, so it probably exaggerates differences between layers. The slab's free faces can set its gap. The melt's height is fixed by an assumed volume for each oxide, which the added thickness mostly repeats.", "note": "This is one small glass. Its step scatters from glass to glass by 0.6 to 1.2 V, depending on the layer, so only the mean of many is a prediction. A state's shares are as our DFT code divides it among the atoms, and another division would give other shares.", "caution": "Some of these results are doubtful; see the notes after them.", "zero_of_the_shifts": "The blank only adds HfO₂ to HfO₂, which should shift nothing, yet its vacuum step lies 0.41 ± 0.05 V from that of the stack with no layer, for an unknown cause. So the zero of these shifts is unsure by about that much, and those from the blank were mostly more negative than the measured ones.", "threshold_shift_of_all_cells_V": {"mean": -0.766, "standard_error": 0.071, "cells": 128, "mean_from_the_stack_with_no_layer": -0.356}, "r2SCAN": {"vacuum_step_hafnia_less_silica_eV": -0.737, "slab_gap_eV": 4.269, "highest_filled_state_shares": {"O": 0.94, "Si": 0.0, "Hf": 0.04, "Pm": 0.0, "Sm": 0.01}, "lowest_empty_state_shares": {"O": 0.58, "Si": 0.04, "Hf": 0.12, "Pm": 0.18, "Sm": 0.08}, "threshold_shift_V": -1.246, "largest_force_left_eV_per_angstrom": 0.082, "dopants": {"Pm": {"effective_coordination_number": 4.82, "oxygen_bond_angstrom": 2.329, "share_of_its_oxygens_on_Si": 0.41, "share_of_its_oxygens_on_Hf": 0.41}, "Sm": {"effective_coordination_number": 6.01, "oxygen_bond_angstrom": 2.371, "share_of_its_oxygens_on_Si": 0.31, "share_of_its_oxygens_on_Hf": 0.52}}, "Si_O_Si_bridges": 42, "oxygens_on_one_Si": 12, "O_O_bonds": 0}, "structure_from_the_learned_potentials": {"cell_angstrom": [10.5, 10.5, 31.0], "elements": "O Si O O O O O O O O O O O Si Si Si O O Si Si O O O O Si Si O Si Si O Si O Si O O O O Si O Si Si O O O Si O O O O O Si O O O O O O O Si O Si O Si O O Si Si Si Si O O O Hf O O Hf Hf O O O O O O O O O O O O Hf O O O Hf O Hf O O O O O O Hf O Hf O O Hf Hf Hf O O Hf O O O Hf Hf O O O O Hf O Hf Hf O Hf O Hf O Hf O O Hf Hf O O O Hf O O O Hf Pm Pm O O Pm O O O O Sm Sm O O O Sm Pm O Sm Pm Sm O O Sm O O O Pm O O O", "tags": "011001110001000011001101111100011001001110000010100101100001111000110011111211222221112122211112112122211122112122221122112121221122211222111212111111111111111111111111111111", "positions_angstrom": [[9.02, 7.674, 6.259], [8.03, 7.217, 17.174], [1.707, 6.395, 13.454], [6.569, 7.898, 8.869], [5.704, 0.952, 7.911], [3.489, 8.341, 13.68], [6.773, 6.46, 13.02], [2.51, 1.523, 10.176], [7.184, 9.766, 6.321], [5.627, 4.313, 5.693], [6.888, 3.154, 7.578], [0.887, 2.908, 11.777], [9.786, 10.264, 6.219], [10.114, 6.482, 6.597], [3.222, 9.884, 6.539], [6.782, 3.162, 5.949], [9.053, 3.4, 12.733], [9.871, 5.427, 14.658], [4.653, 4.762, 6.959], [9.652, 3.538, 6.234], [5.608, 6.14, 10.558], [8.478, 7.627, 10.524], [3.261, 10.345, 8.091], [5.629, 2.623, 10.009], [5.662, 5.74, 12.118], [1.978, 7.828, 9.951], [1.934, 9.443, 9.926], [9.797, 3.059, 11.367], [9.175, 4.836, 8.856], [6.327, 1.685, 5.459], [5.993, 0.391, 6.387], [7.554, 10.017, 10.588], [3.055, 7.104, 12.749], [0.166, 2.249, 6.092], [3.303, 5.57, 6.534], [9.716, 7.274, 12.777], [5.41, 5.811, 7.924], [2.508, 6.942, 6.951], [2.988, 7.42, 11.162], [5.171, 2.757, 11.591], [7.783, 8.75, 9.566], [2.224, 7.022, 8.544], [3.272, 8.268, 6.459], [9.987, 6.098, 8.189], [8.67, 9.215, 6.75], [1.891, 0.118, 5.918], [10.4, 0.643, 16.663], [4.352, 3.371, 7.795], [5.312, 1.531, 12.58], [10.084, 5.055, 5.787], [0.534, 0.724, 6.621], [9.701, 4.23, 10.258], [1.067, 7.062, 6.24], [2.379, 1.169, 12.943], [5.967, 4.106, 12.209], [8.748, 9.251, 8.371], [8.274, 3.358, 5.378], [9.363, 3.619, 7.817], [5.638, 2.512, 8.384], [3.561, 3.235, 11.713], [8.798, 0.132, 11.512], [4.183, 5.903, 12.832], [9.862, 7.925, 11.3], [4.597, 10.316, 5.819], [0.81, 0.624, 8.251], [6.348, 6.304, 9.124], [2.324, 2.14, 11.676], [0.133, 6.697, 14.03], [2.168, 0.381, 9.141], [7.698, 5.417, 9.12], [9.282, 1.567, 10.9], [0.57, 7.26, 10.507], [2.607, 4.839, 18.047], [6.16, 10.226, 14.895], [7.458, 9.017, 21.949], [2.067, 0.91, 25.19], [2.041, 10.343, 21.349], [1.734, 6.619, 20.615], [3.816, 7.309, 25.621], [3.816, 10.116, 25.562], [7.315, 10.118, 25.57], [7.318, 2.059, 25.62], [3.816, 4.866, 25.567], [7.314, 3.736, 22.034], [5.416, 1.116, 19.63], [2.235, 3.92, 20.004], [9.056, 4.913, 23.614], [5.91, 4.045, 15.232], [9.065, 7.634, 23.806], [9.066, 0.912, 25.192], [5.565, 10.161, 23.608], [1.51, 2.8, 15.389], [2.196, 9.184, 19.713], [7.171, 2.25, 19.461], [0.274, 9.131, 21.848], [2.067, 6.161, 25.194], [5.632, 3.591, 19.951], [6.933, 6.14, 21.202], [9.055, 10.162, 23.608], [7.334, 0.982, 17.754], [7.314, 4.868, 25.575], [5.565, 4.912, 23.613], [5.568, 0.911, 25.194], [0.77, 3.394, 18.087], [5.542, 4.784, 21.552], [3.765, 9.028, 21.964], [3.816, 2.057, 25.62], [0.317, 3.497, 24.094], [0.4, 2.657, 20.058], [2.286, 5.089, 21.611], [2.064, 4.908, 23.612], [3.568, 5.304, 16.264], [3.818, 8.746, 24.091], [2.067, 2.382, 23.802], [5.566, 7.634, 23.808], [2.064, 10.157, 23.607], [5.548, 10.376, 21.374], [8.866, 4.944, 21.453], [0.314, 10.116, 25.56], [0.317, 7.309, 25.62], [3.824, 3.579, 21.945], [7.38, 1.003, 21.214], [0.317, 8.746, 24.09], [9.384, 1.256, 19.438], [7.316, 3.502, 24.097], [9.173, 10.453, 21.425], [7.318, 7.31, 25.622], [3.817, 3.498, 24.094], [0.285, 4.031, 21.794], [8.99, 10.49, 17.856], [0.318, 2.057, 25.619], [9.065, 6.163, 25.197], [5.569, 2.384, 23.808], [8.864, 9.255, 19.602], [7.44, 7.814, 20.283], [5.567, 6.162, 25.198], [9.066, 2.386, 23.806], [0.315, 4.867, 25.565], [5.668, 8.833, 20.07], [3.843, 2.4, 20.029], [4.041, 6.13, 21.699], [2.066, 7.631, 23.804], [4.167, 5.815, 18.841], [7.316, 8.751, 24.094], [9.431, 4.228, 17.122], [3.573, 3.765, 14.52], [4.229, 1.827, 15.48], [6.917, 7.051, 18.364], [0.34, 7.733, 19.323], [7.338, 6.425, 15.916], [2.768, 10.058, 15.963], [1.594, 6.534, 17.713], [9.361, 6.492, 17.687], [4.067, 0.129, 14.109], [7.773, 4.65, 14.072], [8.321, 8.786, 16.765], [8.557, 0.127, 13.112], [7.102, 3.547, 17.747], [3.751, 7.673, 20.186], [10.302, 1.77, 14.351], [3.783, 0.974, 21.531], [5.71, 5.195, 17.26], [7.574, 8.752, 14.332], [2.216, 1.459, 17.009], [10.018, 9.539, 11.33], [0.292, 7.926, 15.048], [6.426, 1.986, 15.944], [8.984, 3.74, 19.832], [3.634, 2.968, 17.995], [8.492, 2.843, 15.348], [2.38, 7.871, 15.929], [2.018, 1.356, 19.61], [9.247, 6.706, 20.643], [0.324, 1.193, 21.568]]}, "structure_after_r2SCAN": {"cell_angstrom": [10.5, 10.5, 31.0], "elements": "O Si O O O O O O O O O O O Si Si Si O O Si Si O O O O Si Si O Si Si O Si O Si O O O O Si O Si Si O O O Si O O O O O Si O O O O O O O Si O Si O Si O O Si Si Si Si O O O Hf O O Hf Hf O O O O O O O O O O O O Hf O O O Hf O Hf O O O O O O Hf O Hf O O Hf Hf Hf O O Hf O O O Hf Hf O O O O Hf O Hf Hf O Hf O Hf O Hf O O Hf Hf O O O Hf O O O Hf Pm Pm O O Pm O O O O Sm Sm O O O Sm Pm O Sm Pm Sm O O Sm O O O Pm O O O", "tags": "011001110001000011001101111100011001001110000010100101100001111000110011111211222221112122211112112122211122112122221122112121221122211222111212111111111111111111111111111111", "positions_angstrom": [[9.02, 7.674, 6.259], [8.263, 7.448, 16.973], [1.754, 6.404, 13.278], [6.569, 7.898, 8.869], [5.704, 0.952, 7.911], [3.577, 8.307, 13.563], [6.775, 6.657, 12.913], [2.621, 1.555, 10.095], [7.184, 9.766, 6.321], [5.627, 4.313, 5.693], [6.888, 3.154, 7.578], [1.018, 2.963, 11.639], [9.786, 10.264, 6.219], [10.114, 6.482, 6.597], [3.222, 9.884, 6.539], [6.782, 3.162, 5.949], [9.204, 3.38, 12.66], [10.112, 5.46, 14.671], [4.653, 4.762, 6.959], [9.652, 3.538, 6.234], [5.567, 6.168, 10.517], [8.502, 7.601, 10.49], [3.261, 10.345, 8.091], [5.69, 2.651, 9.994], [5.71, 5.819, 12.073], [1.993, 7.838, 9.937], [1.92, 9.454, 9.93], [9.919, 3.038, 11.288], [9.175, 4.836, 8.856], [6.327, 1.685, 5.459], [5.993, 0.391, 6.387], [7.616, 10.013, 10.612], [3.12, 7.083, 12.644], [0.166, 2.249, 6.092], [3.303, 5.57, 6.534], [9.692, 7.182, 12.746], [5.41, 5.811, 7.924], [2.508, 6.942, 6.951], [3.074, 7.433, 11.071], [5.312, 2.826, 11.582], [7.791, 8.746, 9.571], [2.224, 7.022, 8.544], [3.272, 8.268, 6.459], [9.987, 6.098, 8.189], [8.67, 9.215, 6.75], [1.891, 0.118, 5.918], [10.616, 0.849, 16.357], [4.352, 3.371, 7.795], [5.559, 1.634, 12.579], [10.084, 5.055, 5.787], [0.534, 0.724, 6.621], [9.739, 4.241, 10.232], [1.067, 7.062, 6.24], [2.41, 1.108, 12.794], [6.096, 4.204, 12.134], [8.748, 9.251, 8.371], [8.274, 3.358, 5.378], [9.363, 3.619, 7.817], [5.638, 2.512, 8.384], [3.682, 3.229, 11.742], [8.892, 0.138, 11.503], [4.219, 5.864, 12.762], [9.876, 7.879, 11.281], [4.597, 10.316, 5.819], [0.81, 0.624, 8.251], [6.348, 6.304, 9.124], [2.426, 2.155, 11.604], [0.259, 6.736, 13.951], [2.168, 0.381, 9.141], [7.698, 5.417, 9.12], [9.418, 1.537, 10.831], [0.612, 7.232, 10.523], [2.727, 5.11, 17.724], [6.309, 10.232, 14.759], [7.74, 9.367, 21.645], [2.352, 1.282, 24.863], [2.312, 10.711, 21.033], [1.945, 7.057, 20.467], [4.101, 7.681, 25.294], [4.101, 10.488, 25.235], [7.6, 10.49, 25.243], [7.603, 2.431, 25.293], [4.102, 5.238, 25.24], [7.587, 4.069, 21.69], [5.685, 1.525, 19.372], [2.465, 4.288, 19.711], [9.342, 5.285, 23.287], [6.043, 4.16, 15.058], [9.351, 8.006, 23.479], [9.351, 1.284, 24.865], [5.85, 10.533, 23.282], [1.76, 2.969, 15.112], [2.336, 9.593, 19.366], [7.469, 2.577, 19.194], [0.549, 9.49, 21.542], [2.352, 6.533, 24.867], [5.922, 4.033, 19.553], [7.235, 6.51, 20.966], [9.341, 10.534, 23.281], [7.543, 1.182, 17.559], [7.6, 5.24, 25.248], [5.851, 5.284, 23.286], [5.853, 1.283, 24.867], [1.016, 3.726, 17.784], [5.831, 5.161, 21.221], [4.032, 9.408, 21.612], [4.102, 2.429, 25.293], [0.603, 3.869, 23.767], [0.664, 3.026, 19.781], [2.578, 5.489, 21.298], [2.349, 5.28, 23.285], [3.588, 5.596, 15.919], [4.104, 9.118, 23.764], [2.353, 2.754, 23.476], [5.852, 8.006, 23.482], [2.349, 10.529, 23.28], [5.811, 10.736, 21.073], [9.149, 5.297, 21.155], [0.6, 10.488, 25.233], [0.603, 7.681, 25.293], [4.133, 3.948, 21.61], [7.67, 1.334, 20.933], [0.602, 9.118, 23.763], [9.65, 1.594, 19.118], [7.602, 3.874, 23.77], [9.463, 10.798, 21.13], [7.603, 7.682, 25.296], [4.103, 3.87, 23.767], [0.567, 4.376, 21.506], [9.222, 10.757, 17.6], [0.604, 2.429, 25.292], [9.35, 6.535, 24.87], [5.854, 2.756, 23.481], [9.189, 9.55, 19.31], [7.714, 8.157, 20.01], [5.853, 6.534, 24.871], [9.352, 2.758, 23.479], [0.601, 5.239, 25.238], [5.979, 9.239, 19.749], [4.118, 2.795, 19.751], [4.338, 6.504, 21.315], [2.352, 8.003, 23.478], [4.295, 6.094, 18.533], [7.601, 9.123, 23.767], [9.625, 4.501, 16.917], [3.757, 3.891, 14.41], [4.354, 1.902, 15.321], [7.124, 7.311, 18.14], [0.573, 8.049, 19.126], [7.623, 6.651, 15.686], [3.012, 10.058, 15.878], [1.834, 6.91, 17.597], [9.598, 6.755, 17.517], [4.202, 0.106, 13.953], [7.95, 4.809, 13.929], [8.527, 9.015, 16.516], [8.704, 0.203, 13.102], [7.504, 3.778, 17.512], [3.992, 8.059, 19.708], [10.481, 1.952, 14.26], [4.05, 1.356, 21.231], [5.882, 5.292, 17.147], [7.762, 8.787, 14.226], [2.488, 1.592, 16.808], [10.054, 9.483, 11.336], [0.444, 8.028, 14.863], [6.632, 1.99, 15.63], [9.306, 4.1, 19.532], [3.952, 3.365, 17.681], [8.75, 3.009, 15.237], [2.52, 7.94, 15.701], [2.32, 1.742, 19.334], [9.518, 7.064, 20.39], [0.593, 1.556, 21.262]]}, "notes_on_the_results": {"known_limit": "Where our DFT code holds a lanthanide's 4f shell in the core, it uses pslibrary's PAW files with an added f projector. That projector was set by agreement with VASP, so a repeat in VASP isn't wholly independent. "}, "run_times": ["melt and quench of 2 cells with the learned potential PET-MAD, 64 runs (174 atoms): 3,325 to 5,804 s each on 4 vCPUs (AMD EPYC, Intel Xeon).", "r²SCAN relaxation in our DFT code, 128 runs (174 atoms): 193 to 1,130 s each on 16 vCPUs (AMD EPYC, Intel Xeon).", "HSE06 single point in our DFT code, 4 runs (174 atoms): 570 to 1,102 s each on 16 vCPUs (AMD EPYC, Intel Xeon)."]}